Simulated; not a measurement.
{"formula": "SrAu2GeS4", "space_group": "I222", "property": "electronic permittivity and Born charges", "method": {"name": "HSE06 perturbation theory, with the ions held, on the structure from r²SCAN+rVV10", "program": "dft", "known_error": "In our tests of HSE06 on 19 crystals without moments, the electronic permittivity was typically 2% from the measured one, and at worst 35% too low."}, "notes": ["The indices and the reflectance, at normal incidence, hold well below the gap and above the vibrations, and the polarisability is by Clausius and Mossotti's relation. A single permittivity is a mean over directions, and the single index and the reflectance follow from the mean electronic permittivity. The principal indices are listed lowest first, and the birefringence is their spread.", "Tensors have x along a and y in the plane of a and b, and a Born tensor is that of the atom at its site's listed position, with a row for each direction of the field.", "The structure's stability wasn't tested in HSE06.", "The values leave out spin–orbit coupling."], "caution": "Some of these results are doubtful; see the notes after them.", "values": {"electronic_permittivity": 5.88, "refractive_index": 2.42, "principal_refractive_indices": [2.295, 2.406, 2.565], "birefringence": 0.27, "reflectance_below_the_gap": 0.173, "electronic_polarisability_Å3_per_formula_unit": 27.9, "electronic_permittivity_tensor": [[6.58, 0, 0], [0, 5.27, 0], [0, 0, 5.79]], "born_charges_e": [{"site": "Sr", "mean": 2.74, "tensor": [[2.24, 0, 0], [0, 3.32, 0], [0, 0, 2.67]]}, {"site": "Au", "mean": 0.44, "tensor": [[0.62, 0, -0.04], [0, 0.03, 0], [-0.16, 0, 0.68]]}, {"site": "Ge", "mean": 2.72, "tensor": [[3.45, 0, 0], [0, 2.83, 0], [0, 0, 1.87]]}, {"site": "S", "mean": -1.59, "tensor": [[-1.73, 0.28, -0.47], [-0.08, -1.55, 0.16], [-0.21, 0.23, -1.48]]}]}, "structure": {"cell": {"a": 6.351, "b": 7.498, "c": 7.934}, "sites": [["Sr", "2a", 0, 0, 0], ["Au", "4h", 0.5, 0.3054, 0], ["Ge", "2d", 0, 0.5, 0], ["S", "8k", 0.1982, 0.3243, 0.1648]], "relaxed_in": "r²SCAN+rVV10", "starting_structure": "a calculated one from the Alexandria database"}, "ground_state": {"method": "r²SCAN+rVV10", "program": "dft", "energy_above_hull_meV_per_atom": 25, "magnetic_order": "none"}, "notes_on_the_results": {"notes": ["Where the gap without exact exchange is narrow or closed, as it is here, HSE06's electronic permittivity can be far off.", "The remaining notes are on the crystal's structure and ground state.", "At its size, the gap in r²SCAN+rVV10 is typically 20 to 40% too narrow, by our tests, and can be under half the real one."]}, "run_times": {"this_property": ["HSE06 single point (8 atoms, 45 k-points): 15 s on 16 vCPUs (AMD EPYC).", "HSE06 DFPT permittivity and Born charges with their ground state (8 atoms, 45 k-points, further k-points of its own for the field's response): 2.4 min on 16 vCPUs (AMD EPYC).", "Together these used 42 vCPU-minutes."]}}